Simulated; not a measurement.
{"formula": "Ba2Fe2O5", "space_group": "Imma", "property": "magnetic ground state among collinear orders", "method": {"name": "r²SCAN+U (U = 2.5 eV on Fe)", "program": "dft", "known_error": "On oxides and halides with a U in our tests, it told rightly whether a magnet has a net moment or is an antiferromagnet in 158 of 184, missed measured ordered moments by 0.3 μB on average, and gave an order to 10 of 11 that really have none. Its competing phases and elements may have used one too. Put on one zero, their energies agreed within 0.13 meV per atom in nine of ten, but about one magnetic run in fifty ended in another state."}, "notes": ["The moments are spins alone, and a site's is that within a sphere whose radius is about 0.4 of its atom's shortest bond.", "A label such as Fe1 counts that element's sites, in the structure's order.", "In our tests on oxides, the gap in r²SCAN with a U missed measured ones by 0.5 eV on average, and was about as often too wide as too narrow."], "caution": "Some of these results are doubtful; see the notes after them.", "structure": {"cell": {"a": 5.795, "b": 15.535, "c": 5.885}, "sites": [["Ba", "8h", 0, 0.1163, 0.5003], ["Fe", "4a", 0, 0, 0], ["Fe", "4e", 0, 0.25, 0.0528], ["O", "4c", 0.25, 0.25, 0.25], ["O", "8g", 0.25, 0.0078, 0.25], ["O", "8h", 0, 0.1375, 0.9451]], "relaxed_in": "r²SCAN+U (U = 2.5 eV on Fe)", "starting_structure": "a calculated one from the Materials Project"}, "values": {"magnetic_order": "antiferromagnetic", "kind_of_order_is_decided_in_this_method": true, "net_moment_μB_per_formula_unit": 0.0, "site_moments_μB": {"Fe1": [3.96, -3.96], "Fe2": [3.59, -3.59], "O3": [0.1, -0.1]}, "list_of_orders": [{"order": "the ground state's order (spins opposed in all of the Fe2–Fe2 pairs at 3.75 Å, all of the Fe1–Fe2 pairs at 3.92 Å and all of the Fe1–Fe1 pairs at 4.14 Å)", "energy_meV_per_magnetic_atom": -262}, {"order": "spins opposed in all of the Fe2–Fe2 pairs at 3.75 Å, half of the Fe1–Fe2 pairs at 3.92 Å and all of the Fe1–Fe1 pairs at 4.14 Å", "energy_meV_per_magnetic_atom": -234}, {"order": "spins opposed in all of the Fe2–Fe2 pairs at 3.75 Å, none of the Fe1–Fe2 pairs at 3.92 Å and all of the Fe1–Fe1 pairs at 4.14 Å", "energy_meV_per_magnetic_atom": -203}, {"order": "parallel spins", "energy_meV_per_magnetic_atom": 0}]}, "ground_state": {"method": "r²SCAN+U", "program": "dft", "energy_above_hull_meV_per_atom": 22}, "notes_on_the_results": {"notes": ["By their coarse meshes of k-points, the list's energies can be several meV off.", "The crystal's relaxation began in space group Ima2 with 18 atoms in the primitive cell, and ended within 0.03 Å of the higher symmetry of space group Imma.", "The crystal lies 22 meV per atom above another structure of this formula, one from the Materials Project in space group P2_1/c.", "Spins are opposed in all of the Fe2–Fe2 pairs at 3.71 Å and in all of the Fe1–Fe2 pairs at 3.90 Å. The spins form alternating (120) layers, 2.3 Å apart. The pairs that O bridges at over 140° are Fe–O–Fe at 3.71 to 4.13 Å (151 to 180°), all opposed.", "This is the lowest state found from 13 collinear starts. The list's distances and energies, per Fe, are from rougher runs with fewer k-points, on the structure relaxed from parallel spins. With the two compared states relaxed and with the full k-points, this state lies 268 meV per Fe below parallel spins. The list leaves out further states, from −174 up."]}}